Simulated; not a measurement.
{"formula": "LaBiCu2O2S2", "space_group": "P4mm", "property": "Raman spectrum", "method": {"name": "harmonic modes at Γ, from force constants, Born charges and Raman tensors by perturbation theory in r²SCAN, with Placzek's formula for a powder's areas at 532 nm and 300 K, off resonance", "program": "The DFT code, with our own scripts for the modes, their symmetries and their areas", "known_error": "In our tests on 40 insulators, half of 110 measured Raman lines were met within 1.4%, and nine in ten within 7%; the line of largest area was the one that is measured strongest in 8 of 10 crystals (whose spectra we took from memory), and no efficiency was set against a measured one."}, "notes": ["Strongest means of largest area. Widths aren't calculated, and a narrow line may stand taller.", "Only a few kinds of bond are examined in naming a mode's motion, so it may also stretch others.", "The vibrations are calculated without spin–orbit coupling, which can shift them with such heavy atoms.", "The remaining notes are on the crystal's structure and ground state.", "r²SCAN binds monovalent Cu in oxides too weakly against divalent Cu and the metal, by about 0.1 eV for each Cu atom in our test against measurement. So it makes Cu₂O unstable against CuO and Cu, though the real one is stable.", "The ground state's two gaps alone don't show whether spin–orbit coupling has inverted the bands.", "r²SCAN puts Cu's and Ag's filled d levels too high, so such a compound's gap is typically 0.6 to 1.1 eV too narrow, and can close.", "With spin–orbit coupling a gap in r²SCAN is usually too narrow, unless the bands are inverted, so it needn't be nearer the real one than the gap without."], "caution": "Some of these results are doubtful; see the notes after them.", "values": {"lines_allowed_by_symmetry": 14, "strongest_line_cm-1": 61, "strongest_line_percent_of_area": 40, "strongest_line_efficiency_1e-9_per_cm_per_sr": 9600, "total_efficiency_1e-9_per_cm_per_sr": 24000, "lines": [{"frequency_cm-1": 48, "symmetry": "E", "area_percent_of_strongest": null, "kinetic_energy_and_motion": "Cu 66%, Bi 29%"}, {"frequency_cm-1": 61, "symmetry": "E", "area_percent_of_strongest": 100, "kinetic_energy_and_motion": "Cu 68%, S 22%"}, {"frequency_cm-1": 88, "symmetry": "E", "area_percent_of_strongest": 17, "kinetic_energy_and_motion": "La 50%, Bi 23%, Cu 16%"}, {"frequency_cm-1": 89, "symmetry": "B1", "area_percent_of_strongest": 20, "kinetic_energy_and_motion": "Cu 100%"}, {"frequency_cm-1": 93, "symmetry": "A1", "area_percent_of_strongest": 8, "kinetic_energy_and_motion": "Cu 56%, Bi 23%"}, {"frequency_cm-1": 155, "symmetry": "E", "area_percent_of_strongest": 11, "kinetic_energy_and_motion": "S 73%, La 18%; stretches Cu–S"}, {"frequency_cm-1": 165, "symmetry": "A1", "area_percent_of_strongest": 11, "kinetic_energy_and_motion": "S 71%, Cu 21%; stretches Cu–S"}, {"frequency_cm-1": 179, "symmetry": "A1", "area_percent_of_strongest": 4, "kinetic_energy_and_motion": "La 61%, Bi 32%"}, {"frequency_cm-1": 237, "symmetry": "E", "area_percent_of_strongest": 11, "kinetic_energy_and_motion": "S 77%, Cu 18%; stretches Cu–S"}, {"frequency_cm-1": 281, "symmetry": "A1", "area_percent_of_strongest": 48, "kinetic_energy_and_motion": "S 96%; stretches Cu–S"}, {"frequency_cm-1": 287, "symmetry": "E", "area_percent_of_strongest": 4, "kinetic_energy_and_motion": "O 87%; stretches Bi–O"}, {"frequency_cm-1": 345, "symmetry": "B1", "area_percent_of_strongest": 10, "kinetic_energy_and_motion": "O 100%"}, {"frequency_cm-1": 444, "symmetry": "E", "area_percent_of_strongest": "<1", "kinetic_energy_and_motion": "O 99%; stretches Bi–O"}, {"frequency_cm-1": 457, "symmetry": "A1", "area_percent_of_strongest": 3, "kinetic_energy_and_motion": "O 91%"}], "optical_modes_by_where_symmetry_allows_them": {"Raman": "2B1", "Raman and infrared": "5A1 + 7E"}, "mean_electronic_permittivity": 8.62}, "structure": {"cell": {"a": 3.924, "c": 8.579}, "sites": [["La", "1a", 0, 0, 0], ["Bi", "1b", 0.5, 0.5, 0.2965], ["Cu", "2c", 0.5, 0, 0.6567], ["O", "2c", 0.5, 0, 0.1614], ["S", "1a", 0, 0, 0.5071], ["S", "1b", 0.5, 0.5, 0.8286]], "relaxed_in": "r²SCAN", "starting_structure": "a calculated one from the Open Quantum Materials Database"}, "ground_state": {"method": "r²SCAN", "program": "dft", "energy_above_hull_meV_per_atom": 2, "magnetic_order": "none"}, "notes_on_the_results": {"notes": ["Its lines under 50 cm⁻¹ aren't counted among the strongest, in the shares or in the efficiencies. They lie close to the laser's own line, and their areas go nearly as the inverse square of an unsure frequency. As calculated, and in percent of the strongest line above 50 cm⁻¹, the area is 2 at 48 cm⁻¹.", "For the three strongest lines above 50 cm⁻¹, the sites with at least 15% of the kinetic energy are: Cu (68%) and S1 (21%) in the E line at 61 cm⁻¹; S1 (51%) and S2 (45%) in the A1 line at 281 cm⁻¹; Cu (100%) in the B1 line at 89 cm⁻¹. An element's sites are numbered in the structure's order.", "With a least direct gap of only 0.80 eV in r²SCAN, the Raman strengths are rough, and in our test a gap of 1.2 eV gave ZnO the wrong strongest line. They grow fast as a gap narrows, so any error in the gap shows in them, and a laser of 2.33 eV that is near the real gap, or above it, gives other strengths, by resonance.", "Polar modes are given at their transverse frequencies, with only the Raman area that is scattered within about 15 cm⁻¹ of those. Their longitudinal and oblique waves scatter at other frequencies, up to 532 cm⁻¹, and are left out of the lines, the total and the shares.", "A separate calculation of its harmonic spectrum, by frozen waves, found no imaginary mode at its own wavevectors."]}, "run_times": {"this_property": ["r²SCAN DFPT Γ-point phonons, permittivity and Born charges with their ground state (8 atoms, 294 k-points, further k-points of its own for the field's response): 53 s on 16 vCPUs (AMD EPYC).", "r²SCAN DFPT Raman tensors and χ⁽²⁾ with their ground state (8 atoms, 108 k-points, 864-point k-mesh for the density and further k-points of its own for the field's response): 3.7 min on 16 vCPUs (AMD EPYC).", "Together these used 74 vCPU-minutes."]}}